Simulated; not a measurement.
{"formula": "BiRh2Se2", "space_group": "P2_1/m", "property": "plasma frequency and Fermi velocity", "method": {"name": "r²SCAN", "program": "The DFT code and BoltzTraP2 26.3.1", "known_error": "In our tests on 28 metals, its plasma frequencies missed the measured ones by 13% in the median and were mostly too high, most of all in the magnets Fe and FeSn, at 1.7 and 2.6 times the measured."}, "notes": ["BoltzTraP2 interpolated the bands from 720 irreducible k-points. The sums over the Fermi surface are at 300 K, without spin–orbit coupling. The plasma frequency is Drude's, unscreened. All electrons are taken to have one mean free path λ, which isn't calculated. Correlations that make electrons heavier are left out."], "structure": {"cell": {"a": 6.364, "b": 3.862, "c": 8.867, "beta": 103.92}, "sites": [["Bi", "2e", 0.0234, 0.25, 0.346], ["Rh", "2e", 0.6795, 0.25, 0.4908], ["Rh", "2e", 0.8538, 0.25, 0.8327], ["Se", "2e", 0.2225, 0.25, 0.0057], ["Se", "2e", 0.4682, 0.25, 0.6876]], "relaxed_in": "r²SCAN", "starting_structure": "a calculated one from the Alexandria database"}, "values": {"plasma_frequency_eV": 3.01, "rms_fermi_velocity_1e5_m_per_s": 3.79, "resistivity_times_mean_free_path_1e-16_ohm_m2": 22.7, "lowest_plasma_frequency_eV": 2.06, "highest_plasma_frequency_eV": 3.81, "resistivity_times_mean_free_path_along_best_axis_1e-16_ohm_m2": 14.6, "resistivity_times_mean_free_path_along_worst_axis_1e-16_ohm_m2": 43.2}, "ground_state": {"method": "r²SCAN", "program": "dft", "energy_above_hull_meV_per_atom": 115, "magnetic_order": "none"}, "notes_on_the_results": {"notes": ["The plasma frequency is 3.81 eV along b, 2.89 at 14° from c and 2.06 at 14° from the normal to the bc plane, with a root mean square of 3.01. On their own k-mesh, these sums have 0.51 states per eV and atom at the Fermi level.", "The resistivity times λ is 14.6 × 10⁻¹⁶ Ω m² along b, 24.9 at 9° from [10−1] and 43.2 at 22° from the normal to the bc plane, with a harmonic mean of 22.7."]}, "run_times": {"this_property": ["r²SCAN single point with band energies, 5 runs (10 atoms, 216 k-points): from 17 s (bands at 320 k-points) to 48 s (bands at 720 k-points) on 16 vCPUs, summing to 2.6 min.", "BoltzTraP2, band interpolation and Boltzmann transport, 3 runs (10 atoms): from 3 s (6 bands, 104 irreducible k-points) to 6 s (7 bands, 720 irreducible k-points) on 4 vCPUs (AMD EPYC), summing to 12 s.", "Together these used 43 vCPU-minutes."]}}